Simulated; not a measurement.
{"formula": "SrPdGe2Si", "space_group": "I4mm", "property": "surface energy and work function", "of": {"face": "(1 0 0)", "termination": "SrPdGe2Si, with SrPdGe2Si at 2.22 Å beneath it as cut"}, "method": {"name": "r²SCAN on a slab", "program": "dft", "known_error": "In our r²SCAN tests, work functions were 0.2 eV too low on average and up to 0.7 (37 faces of 16 crystals), and five elements' mean surface energies within 21% of measurement; compounds' are untested."}, "notes": ["The surface stress is rough: in our test on one face of a metal, it went from 0.8 to 1.9 N/m with the mesh and the thickness.", "The slab is bare and stoichiometric. A learned potential (PET-OMat) chose its cut and starting positions, from which r²SCAN relaxed it. A reconstruction may have been missed, and no other thickness was tried."], "structure": {"cell": {"a": 4.436, "c": 10.106}, "sites": [["Sr", "2a", 0, 0, 0], ["Pd", "2a", 0, 0, 0.3657], ["Ge", "4b", 0, 0.5, 0.245], ["Si", "2a", 0, 0, 0.6043]], "relaxed_in": "r²SCAN", "starting_structure": "a calculated one from the Open Quantum Materials Database", "slab": {"atoms": 30, "thickness_A": 13.3, "surface_cell": {"a": 4.44, "b": 10.11, "gamma": 90.0}}}, "values": {"surface_energy_J_per_m2": 0.8, "work_function_eV": 3.8, "tensile_surface_stress_averaged_over_directions_N_per_m": 1.2, "outer_atoms_move_out_from_slab_middle_A": {"Sr": -0.05, "Ge": {"least": -0.13, "greatest": 0.12}, "Pd": -0.18, "Si": -0.11}}, "ground_state": {"method": "r²SCAN", "program": "dft", "energy_above_hull_meV_per_atom": 13, "magnetic_order": "none"}, "notes_on_the_results": {"notes": ["The cut breaks 8.9 Sr–Ge (3.32 to 3.40 Å), 8.9 Sr–Pd (3.42 Å), 8.9 Sr–Si (3.31 Å), 4.5 Ge–Si (2.63 Å) and 4.5 Pd–Ge (2.53 Å) bonds per nm², for the two new faces together."]}, "run_times": {"this_property": ["The learned potential PET-OMat, first guess at the structure, which DFT may not use (5 atoms): 8 s on 4 vCPUs (AMD EPYC).", "The learned potential PET-OMat, screening and relaxations of candidate slabs, 3 runs (at most 112 atoms): from 23 s (1 face) to 3.1 min (12 faces) on 16 vCPUs, summing to 4.0 min.", "r²SCAN relaxation in a fixed cell, 5 runs (cell with vacuum): from 36 s (15 atoms, 81 k-points, 5 steps) to 2.5 min (40 atoms, 35 k-points, 5 steps) on 16 vCPUs (Intel Xeon), summing to 8.1 min.", "r²SCAN single point, 6 runs: from 32 s (10 atoms, 1,183 k-points) to 2.9 min (40 atoms, 70 k-points, cell with vacuum) on 16 vCPUs (Intel Xeon), summing to 10 min.", "r²SCAN single point, 4 runs: from 25 s (5 atoms, 13×13×13 k-mesh) to 1.8 min (5 atoms, 2,704 k-points) on 4 vCPUs (Intel Xeon), summing to 4.3 min.", "Together these used 6.3 vCPU-hours.", "These runs were for 5 cuts of its faces together."]}}